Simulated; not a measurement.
{"formula": "Nb2PtN", "space_group": "Cmcm", "property": "orbital make-up of the electronic states", "method": {"name": "r²SCAN, with Löwdin's projections of the states", "program": "our DFT code", "known_error": "In our tests on 61 crystals, our DFT code and VASP agreed within 0.05 eV on a centre and 1 point on a share nine times in ten, but another choice of orbitals often changes a share by 10 to 60% of itself, and typically moves a centre by 0.1 eV, or by 0.3 for an early metal's d and 0.7 for a metal's p."}, "notes": ["Our DFT code projects the states on free atoms' orbitals, made orthogonal by Löwdin's method, and our own script averages over energy, so counts and shares are approximate.", "A shell's centre is the mean energy of the middle 80% of its filled states, over all its element's atoms, and its marks are the means around their 10% and 90% points. Its count includes its share of the bonds, so a formally empty shell has one too.", "What a shell has below the lowest energy that is counted, as in the 2s bands of N, O and F, is left out, so its count can be short.", "Energies are from the Fermi level, and states are counted down to −12 eV. A shell may have gaps between its marks, so its centre is a mean and needn't be a level. Weight in a distant band can pull a mark far out, and the centre too.", "Densities of states are of both spins, and are converged to about 5%, except beside narrow peaks and in dips. Those at the Fermi level are averaged over about 0.1 eV, so beside a steep edge they take in its tail.", "The rest of the states lies in shells that aren't named, such as most elements' outer s, or in no orbital, as between the atoms. Most metals' empty p shells aren't projected on, so their neighbours' counts and shares take in part of that weight.", "These states are calculated without spin–orbit coupling, which would split Pt 5d."], "values": {"filled_shells": {"Nb 4d": {"electrons_per_atom": 3.9, "centre_eV": -3.26, "lower_mark_eV": -6.8, "upper_mark_eV": -0.6}, "Pt 5d": {"electrons_per_atom": 8.8, "centre_eV": -4.16, "lower_mark_eV": -5.9, "upper_mark_eV": -2.1}, "N 2p": {"electrons_per_atom": 4.0, "centre_eV": -6.0, "lower_mark_eV": -7.4, "upper_mark_eV": -3.5}}, "states_at_the_fermi_level_per_eV_per_atom": 0.43, "mean_states_per_eV_per_atom_in_ranges_from_the_fermi_level": {"−1.5 to 0 eV": 0.58, "−0.3 to 0 eV": 0.42, "0 to 0.3 eV": 0.52, "0 to 1.5 eV": 0.55}, "shares_at_the_fermi_level_percent": {"Nb 4d": 72, "Pt 5d": 17, "N 2p": 4, "the rest": 6}, "states_at_the_fermi_level_per_eV_per_atom_of_its_element": {"Nb 4d": 0.62, "Pt 5d": 0.3, "N 2p": 0.068}}, "structure": {"cell": {"a": 2.898, "b": 17.224, "c": 4.368}, "sites": [["Nb", "4c", 0, 0.1041, 0.25], ["Nb", "4c", 0, 0.2963, 0.25], ["Pt", "4c", 0, 0.4533, 0.25], ["N", "4c", 0, 0.6997, 0.25]], "relaxed_in": "r²SCAN", "starting_structure": "a calculated one from the Alexandria database"}, "ground_state": {"method": "r²SCAN", "program": "our DFT code", "energy_above_hull_meV_per_atom": 49, "magnetic_order": "none"}, "notes_on_the_results": {"notes": ["Within 1.5 eV of the Fermi level the density of states, per eV and atom and averaged over about 0.1 eV, is highest (0.74) at −1.05 eV. Within 1.5 eV of the Fermi level it is lowest (0.41) at −0.30 eV."]}, "run_times": {"this_property": ["Our DFT code, r²SCAN single point with density of states (8 atoms, 1,152 k-points, 7,935-point k-mesh for the density of states): 36 s on 16 vCPUs (AMD EPYC)."]}}